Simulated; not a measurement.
{"material": "amorphous Hf₆₇Zr₃₃ oxide", "family": "amorphous high-κ oxides", "design": {"base": "Hf", "second": "Zr", "second_percent": 33, "third": null, "third_percent": 0, "fourth": null, "fourth_percent": 0, "nitrogen": 0}, "nominal_atomic_percent": {"Hf": 22.33, "O": 66.67, "Zr": 11.0}, "method": "One cell of this glass, which learned potentials quenched from the melt and DFT then relaxed. One cell's values scatter about the glass's. Springs kept the hot anions from pairing. So fast a quench leaves more disorder than a real glass has, and the composition may really crystallise or unmix. VASP then calculated the cells in r²SCAN+rVV10 at one k-point, without spin. A cell counts as relaxed if no force is over 0.15 eV/Å. A learned potential proposes how the ions follow a strain or a field, and directions in which it slides are pinned. That can leave one cell's modulus a fifth too high. The moduli are Voigt's averages, an upper bound. Neighbours are counted within 1.32 times the cation's usual distance to its three nearest anions, and their means are over the cations. The mean bond length averages each kind of bond's median. The formation energy is from the elements' crystals and molecules, whose runs had their own cutoff and k-meshes, with no correction. The electrons' responses are plain r²SCAN's. The spectrum is of independent electrons on a finer mesh, with the empty bands raised by HSE06's shift. Tauc's line is fitted where α is 30,000 to 200,000 per cm, and no gap is given where it ends well below the cells' lowest transitions. The index is at 633 nm, from ε∞ in a finite field, with that spectrum's dispersion.", "check_against_measurements": {"summary": "Against measurements on dense films and bulk glasses of oxides and oxynitrides, this method's mean error, and its root-mean-square error in a change, were: density 1% low and 5% (45 cases); Young's modulus 18% low and 21% (29 cases); index 1% high and 3% (34 cases); dielectric constant κ 3% low and 37% (76 cases); Tauc gap 13% low and 23% (31 cases, and 1 with no value). Over amorphous materials of all sorts, they were 1% high and 2% for 50 bond lengths, and 1% high and 13% for 53 coordination numbers. No formation energy or thermal conductivity was compared.", "properties": {"density": {"bar": "met", "least_change_taken_as_resolved": "12%"}, "Young's modulus": {"bar": "missed, with an error in a change of 21% (23% among films), against a bar of 11% and 64% for predicting no change", "least_change_taken_as_resolved": "26%"}, "refractive index": {"bar": "missed, with an error in a change of 4.1% among films, against a bar of 3.5% and 19% for predicting no change", "least_change_taken_as_resolved": "7%"}, "dielectric constant κ": {"bar": "missed, with an error in a change of 37% (45% among films), against a bar of 15% and 90% for predicting no change", "least_change_taken_as_resolved": "57%"}, "Tauc gap": {"bar": "missed, with an error in a change of 23%, against a bar of 9% and 39% for predicting no change", "least_change_taken_as_resolved": "26%"}, "mean bond length": {"bar": "missed, with an error in a change of 2.7% among films, against a bar of 2% and 22% for predicting no change", "least_change_taken_as_resolved": "4%"}, "mean coordination number": {"bar": "missed, with an error in a change of 13% (15% among films), against a bar of 10% and 69% for predicting no change", "least_change_taken_as_resolved": "17%"}}}, "known_limit": "In the comparison with measurements, five of nine films with much La or Zr had a calculated κ of 1.6 to 1.8 times the measured one, though two of LaLuO₃ had a third too little. So a rise in κ that comes from adding either may not be real.", "atoms_in_the_cell": {"Hf": 22, "O": 66, "Zr": 11}, "density_g_per_cm3": 8.317, "youngs_modulus_gpa": 153.301, "mean_coordination": 6.576, "mean_bond_length_angstrom": 2.107, "formation_energy_ev_per_atom": -3.697, "static_dielectric_constant": 22.163, "refractive_index": 2.15, "tauc_gap_ev": 5.056, "bulk_modulus_gpa": 148.058, "shear_modulus_gpa": 57.744, "electronic_dielectric_constant": 4.475, "hse06_gap_between_levels_at_gamma_ev": 5.055, "failures": [], "structure_from_the_learned_potential": {"cubic_cell_side_angstrom": 10.625, "positions_angstrom": {"Hf": [[8.034, 6.048, 4.942], [9.247, 2.014, 1.656], [5.872, 9.429, 8.036], [0.974, 5.182, 8.746], [9.111, 10.251, 10.207], [2.704, 2.647, 2.88], [5.919, 3.642, 3.003], [8.947, 9.93, 3.327], [2.369, 8.204, 6.62], [0.506, 7.342, 3.501], [8.025, 6.327, 8.302], [3.582, 6.375, 2.978], [5.257, 8.337, 4.927], [0.966, 0.113, 7.918], [10.442, 4.549, 2.691], [3.619, 10.578, 10.189], [10.453, 7.566, 0.132], [1.373, 4.928, 5.446], [1.511, 2.492, 10.581], [6.262, 0.388, 2.43], [9.282, 2.51, 8.114], [3.231, 7.574, 9.76]], "O": [[4.986, 2.232, 5.977], [10.431, 6.413, 1.82], [4.81, 0.793, 8.602], [7.637, 8.373, 7.849], [7.205, 7.888, 5.208], [2.73, 0.948, 6.588], [10.019, 5.522, 4.43], [6.83, 4.299, 4.622], [8.712, 2.99, 6.158], [2.488, 0.763, 3.713], [0.519, 9.138, 6.763], [3.764, 6.44, 0.95], [2.617, 9.099, 0.564], [1.676, 5.511, 3.296], [2.272, 1.241, 9.142], [3.137, 3.407, 1.001], [4.819, 1.903, 3.225], [7.21, 9.066, 2.528], [5.017, 9.957, 3.602], [7.062, 2.534, 1.704], [9.236, 4.095, 1.1], [7.214, 10.263, 9.434], [10.387, 0.774, 3.091], [2.586, 9.257, 8.447], [0.127, 3.424, 9.398], [6.693, 5.616, 6.751], [5.961, 4.97, 1.45], [8.096, 4.293, 8.603], [2.487, 6.521, 7.826], [1.164, 3.174, 4.371], [4.807, 7.864, 7.125], [9.26, 10.557, 5.374], [1.554, 6.516, 10.238], [0.167, 9.229, 9.662], [1.316, 6.992, 5.399], [9.604, 0.442, 8.369], [7.941, 6.242, 2.893], [10.581, 1.077, 0.308], [5.095, 3.91, 7.792], [7.645, 0.862, 3.746], [8.37, 2.176, 10.135], [3.986, 4.324, 3.305], [4.034, 6.57, 5.13], [7.269, 6.229, 10.273], [0.284, 1.791, 6.864], [5.735, 3.353, 10.116], [9.134, 6.716, 6.601], [5.241, 0.574, 0.619], [9.244, 3.093, 3.453], [5.36, 7.304, 3.032], [3.006, 4.237, 6.419], [9.889, 6.328, 9.214], [5.686, 10.102, 6.15], [3.345, 9.26, 5.337], [7.219, 1.896, 7.857], [0.261, 4.654, 7.007], [4.824, 8.903, 9.75], [8.31, 0.236, 1.375], [0.036, 8.995, 2.129], [2.575, 0.997, 1.153], [2.343, 8.142, 3.052], [8.61, 8.324, 0.344], [0.847, 2.999, 1.842], [4.568, 6.122, 9.157], [2.67, 3.89, 9.199], [9.55, 8.234, 4.385]], "Zr": [[9.993, 1.879, 4.963], [4.293, 4.681, 10.583], [9.06, 8.767, 6.348], [1.793, 10.042, 2.252], [4.462, 5.745, 7.087], [6.972, 7.266, 1.619], [6.446, 1.468, 9.768], [3.527, 2.515, 7.567], [7.541, 4.235, 0.072], [6.648, 3.339, 6.584], [4.15, 0.567, 5.068]]}}, "structure_relaxed_by_dft": {"cubic_cell_side_angstrom": 10.612, "positions_angstrom": {"Hf": [[8.039, 6.05, 4.94], [9.243, 2.006, 1.665], [5.854, 9.412, 8.026], [0.966, 5.175, 8.739], [9.092, 10.241, 10.194], [2.708, 2.644, 2.868], [5.914, 3.645, 2.993], [8.935, 9.902, 3.319], [2.368, 8.193, 6.619], [0.493, 7.338, 3.502], [8.011, 6.313, 8.29], [3.561, 6.375, 2.975], [5.253, 8.331, 4.904], [0.967, 0.105, 7.92], [10.43, 4.545, 2.685], [3.616, 10.563, 10.184], [10.432, 7.548, 0.133], [1.364, 4.93, 5.442], [1.511, 2.491, 10.568], [6.263, 0.396, 2.421], [9.279, 2.511, 8.098], [3.224, 7.565, 9.753]], "O": [[4.983, 2.228, 5.963], [10.426, 6.406, 1.815], [4.8, 0.776, 8.591], [7.619, 8.349, 7.857], [7.194, 7.882, 5.222], [2.719, 0.942, 6.585], [10.016, 5.527, 4.426], [6.826, 4.302, 4.604], [8.702, 2.997, 6.143], [2.48, 0.764, 3.705], [0.524, 9.133, 6.754], [3.765, 6.437, 0.949], [2.609, 9.091, 0.569], [1.669, 5.513, 3.293], [2.272, 1.237, 9.134], [3.134, 3.408, 0.993], [4.822, 1.904, 3.212], [7.197, 9.061, 2.548], [5.016, 9.953, 3.598], [7.059, 2.538, 1.698], [9.235, 4.082, 1.093], [7.202, 10.246, 9.415], [10.382, 0.767, 3.09], [2.586, 9.252, 8.443], [0.119, 3.411, 9.385], [6.69, 5.608, 6.741], [5.966, 4.98, 1.445], [8.093, 4.278, 8.585], [2.467, 6.516, 7.823], [1.167, 3.184, 4.356], [4.781, 7.855, 7.119], [9.237, 10.534, 5.362], [1.548, 6.507, 10.234], [0.167, 9.215, 9.662], [1.329, 6.987, 5.383], [9.593, 0.438, 8.356], [7.942, 6.25, 2.896], [10.576, 1.067, 0.315], [5.089, 3.901, 7.789], [7.665, 0.886, 3.724], [8.366, 2.156, 10.117], [3.977, 4.323, 3.289], [4.034, 6.561, 5.111], [7.264, 6.213, 10.252], [0.278, 1.781, 6.845], [5.735, 3.347, 10.112], [9.133, 6.713, 6.602], [5.25, 0.564, 0.616], [9.237, 3.096, 3.449], [5.348, 7.303, 3.025], [2.997, 4.24, 6.423], [9.874, 6.314, 9.204], [5.678, 10.094, 6.143], [3.352, 9.244, 5.328], [7.218, 1.888, 7.837], [0.252, 4.635, 7.002], [4.818, 8.887, 9.745], [8.294, 0.229, 1.369], [0.013, 8.979, 2.144], [2.581, 1.004, 1.149], [2.333, 8.14, 3.047], [8.589, 8.307, 0.356], [0.849, 2.998, 1.837], [4.553, 6.111, 9.138], [2.66, 3.886, 9.192], [9.523, 8.211, 4.395]], "Zr": [[9.975, 1.871, 4.951], [4.298, 4.675, 10.569], [9.043, 8.765, 6.358], [1.775, 10.042, 2.251], [4.458, 5.738, 7.072], [6.953, 7.255, 1.612], [6.437, 1.462, 9.738], [3.518, 2.517, 7.557], [7.547, 4.213, 0.067], [6.645, 3.332, 6.567], [4.141, 0.563, 5.063]]}}, "run_times": ["melt and quench on the learned potential PET-MAD-S 1.6 (with VASP's single points, to correct its pressure), 6 runs (99 to 102 atoms): 6,567 to 11,478 s each on 4 vCPUs (AMD EPYC).", "r²SCAN+rVV10 relaxation in VASP, 6 runs (99 to 102 atoms): 400 to 1,282 s each on 16 vCPUs (AMD EPYC, Intel Xeon).", "r²SCAN response to a field in VASP, 4 runs (99 to 102 atoms): 1,386 to 2,286 s each on 16 vCPUs (AMD EPYC).", "r²SCAN+rVV10 force constants in VASP, 4 runs (99 to 102 atoms): 801 to 1,277 s each on 16 vCPUs (AMD EPYC).", "r²SCAN+rVV10 elastic constants in VASP, 6 runs (99 to 102 atoms): 949 to 1,501 s each on 16 vCPUs (AMD EPYC, Intel Xeon).", "HSE06 levels in VASP, 4 runs (99 to 102 atoms): 182 to 296 s each on 16 vCPUs (AMD EPYC, Intel Xeon).", "r²SCAN optical spectrum in VASP, 4 runs (99 to 102 atoms): 614 to 939 s each on 16 vCPUs (AMD EPYC)."]}